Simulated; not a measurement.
{"series": "Loss of a proton from Sn(II) with 1 × L, at a net charge of 0", "what_changes": "the ligand L", "about": "These values are gathered from the members' own records, and the series may have further members that aren't given here. A pair of members is compared in the methods that have both. The methods disagree on it if two put it in opposite orders, each by more than any stated margin, and it's otherwise too close to tell if one is within that margin. Signs are counted likewise. A percentage is null where the mean size is within the margin. Agreement between methods doesn't show that they're right.", "quantities": [{"quantity": "pKa, with 12 outer waters", "methods_and_checks": ["Single points in def2-TZVPD and SMD water, with any CCSD(T) in a local approximation (DLPNO) and near its basis limit, on B3LYP-D4's structures and vibrations of the lowest forms that a learned potential proposed, at 25 °C. Any CCSD(T) has ωB97M-V's outer waters. All methods share their arrangements, which scatter by about 6 kJ/mol a solute, so small differences between members may be chance. Against 183 pKa values of complexes and oxoacids that were measured, or follow from measured constants, ωB97M-V's values with 12 outer waters were 1.6 powers of ten off on average (26% of their mean size), with a mean error of −0.3. The other methods' average misses were: PBE0-D3(BJ) 2.2, r²SCAN-D4 2.6, CCSD(T) 2.1 (on 81). Between like-charged cases that differ only in the ion or the ligand, the 1548 changes were off by 55% of their measured mean size, and 90% of the 1221 of a power of ten or more had the right sign. Within one oxidation state, the 563 changes were off by 80% of their measured mean size, and 85% of the 362 of a power of ten or more had the right sign. The check of ωB97M-V, whose marks were 2 powers of ten, 50% and 85%, was missed. "], "members": [{"member": "1-hydroxyethane-1,1-diphosphonate", "note": "[Sn(C₂H₆O₇P₂)(H₂O)₂] ⇌ [Sn(C₂H₆O₇P₂)(OH)(H₂O)]⁻ + H⁺.", "ωB97M-V": 4.7, "PBE0-D3(BJ)": 3.5, "r²SCAN-D4": 2.6}, {"member": "catecholate", "note": "[Sn(C₆H₄O₂)(H₂O)₂] ⇌ [Sn(C₆H₄O₂)(OH)]⁻ + H₂O + H⁺.", "ωB97M-V": 6.7, "PBE0-D3(BJ)": 5.2, "r²SCAN-D4": 4.6, "CCSD(T)": 6.1}, {"member": "citrate", "note": "[Sn(C₆H₆O₇)(H₂O)₂] ⇌ [Sn(C₆H₅O₇)(H₂O)]⁻ + H₂O + H⁺.", "ωB97M-V": 2.8, "PBE0-D3(BJ)": 1.4, "r²SCAN-D4": 1.4}, {"member": "malonate", "note": "[Sn(C₃H₂O₄)(H₂O)₂] ⇌ [Sn(C₃H₂O₄)(OH)]⁻ + H₂O + H⁺.", "ωB97M-V": 6.1, "PBE0-D3(BJ)": 4.8, "r²SCAN-D4": 4.9, "CCSD(T)": 5.7}, {"member": "oxalate", "note": "[Sn(C₂O₄)(H₂O)₂] ⇌ [Sn(C₂O₄)(OH)(H₂O)]⁻ + H⁺.", "ωB97M-V": 2.9, "PBE0-D3(BJ)": 2.6, "r²SCAN-D4": 0.7}, {"member": "sulfate", "note": "[Sn(SO₄)(H₂O)₃] ⇌ [Sn(SO₄)(OH)(H₂O)₂]⁻ + H⁺.", "ωB97M-V": 3.2, "PBE0-D3(BJ)": 2.0, "r²SCAN-D4": 1.5, "CCSD(T)": 3.4}], "agreement": {"margin": 0.5, "all methods": {"on_each_member's_sign": {"agree": 6, "disagree": 0}, "on_each_pair's_order": {"agree": 11, "disagree": 2, "too_close_to_tell": 2}}, "PBE0-D3(BJ) against ωB97M-V": {"on_each_member's_sign": {"agree": 6, "disagree": 0}, "on_each_pair's_order": {"agree": 11, "disagree": 0, "too_close_to_tell": 4}, "mean_difference": -1.15, "mean_absolute_difference_as_percent_of_the_mean_size": 26.1, "mean_absolute_difference_in_changes_between_members_as_percent_of_their_mean_size": 21.9}, "r²SCAN-D4 against ωB97M-V": {"on_each_member's_sign": {"agree": 6, "disagree": 0}, "on_each_pair's_order": {"agree": 11, "disagree": 0, "too_close_to_tell": 4}, "mean_difference": -1.78, "mean_absolute_difference_as_percent_of_the_mean_size": 40.5, "mean_absolute_difference_in_changes_between_members_as_percent_of_their_mean_size": 24.5}, "CCSD(T) against ωB97M-V": {"on_each_member's_sign": {"agree": 3, "disagree": 0}, "on_each_pair's_order": {"agree": 2, "disagree": 0, "too_close_to_tell": 1}, "mean_difference": -0.267, "mean_absolute_difference_as_percent_of_the_mean_size": 7.5, "mean_absolute_difference_in_changes_between_members_as_percent_of_their_mean_size": 22.9}}}, {"quantity": "pKa, with no outer waters", "methods_and_checks": ["Single points in def2-TZVPD and SMD water, with any CCSD(T) in a local approximation (DLPNO) and near its basis limit, on B3LYP-D4's structures and vibrations of the lowest forms that a learned potential proposed, at 25 °C. Each species' form was chosen by ωB97M-V, allowing for outer waters, and so needn't be its lowest without them, or in another method. Against 184 pKa values of complexes and oxoacids that were measured, or follow from measured constants, ωB97M-V's values with no outer waters were 3.7 powers of ten off on average (61% of their mean size), with a mean error of −1.6. The other methods' average misses were: PBE0-D3(BJ) 3.7, r²SCAN-D4 3.6, LC-ωPBE-D3(BJ) 3.8, CCSD(T) 4.3 (on 98). Between like-charged cases that differ only in the ion or the ligand, the 1583 changes were off by 91% of their measured mean size, and 87% of the 1256 of a power of ten or more had the right sign. Within one oxidation state, the 564 changes were off by 118% of their measured mean size, and 85% of the 363 of a power of ten or more had the right sign. The check of ωB97M-V, whose marks were 2 powers of ten, 50% and 85%, was missed. "], "members": [{"member": "1-hydroxyethane-1,1-diphosphonate", "note": "[Sn(C₂H₆O₇P₂)(H₂O)₃] ⇌ [Sn(C₂H₆O₇P₂)(OH)(H₂O)]⁻ + H₂O + H⁺.", "ωB97M-V": -0.6, "PBE0-D3(BJ)": 1.5, "r²SCAN-D4": 0.1, "LC-ωPBE-D3(BJ)": 1.2}, {"member": "catecholate", "note": "[Sn(C₆H₄O₂)(H₂O)₂] ⇌ [Sn(C₆H₄O₂)(OH)]⁻ + H₂O + H⁺.", "ωB97M-V": 4.2, "PBE0-D3(BJ)": 6.6, "r²SCAN-D4": 5.1, "LC-ωPBE-D3(BJ)": 6.2, "CCSD(T)": 5.3}, {"member": "citrate", "note": "[Sn(C₆H₆O₇)(H₂O)] ⇌ [Sn(C₆H₅O₇)(H₂O)]⁻ + H⁺.", "ωB97M-V": -0.4, "PBE0-D3(BJ)": 1.4, "r²SCAN-D4": 0.1, "LC-ωPBE-D3(BJ)": 1.7, "CCSD(T)": 1.0}, {"member": "malonate", "note": "[Sn(C₃H₂O₄)(H₂O)₂] ⇌ [Sn(C₃H₂O₄)(OH)]⁻ + H₂O + H⁺.", "ωB97M-V": 1.3, "PBE0-D3(BJ)": 3.8, "r²SCAN-D4": 2.6, "LC-ωPBE-D3(BJ)": 3.1, "CCSD(T)": 2.6}, {"member": "oxalate", "note": "[Sn(C₂O₄)(H₂O)₂] ⇌ [Sn(C₂O₄)(OH)]⁻ + H₂O + H⁺.", "ωB97M-V": 2.0, "PBE0-D3(BJ)": 4.3, "r²SCAN-D4": 3.1, "LC-ωPBE-D3(BJ)": 3.9, "CCSD(T)": 3.1}, {"member": "sulfate", "note": "[Sn(SO₄)(H₂O)₃] ⇌ [Sn(SO₄)(OH)(H₂O)₂]⁻ + H⁺.", "ωB97M-V": 2.8, "PBE0-D3(BJ)": 6.3, "r²SCAN-D4": 4.4, "LC-ωPBE-D3(BJ)": 5.6, "CCSD(T)": 4.6}], "agreement": {"margin": 0.5, "all methods": {"on_each_member's_sign": {"agree": 4, "disagree": 1, "too_close_to_tell": 1}, "on_each_pair's_order": {"agree": 12, "disagree": 0, "too_close_to_tell": 3}}, "PBE0-D3(BJ) against ωB97M-V": {"on_each_member's_sign": {"agree": 4, "disagree": 1, "too_close_to_tell": 1}, "on_each_pair's_order": {"agree": 12, "disagree": 0, "too_close_to_tell": 3}, "mean_difference": 2.43, "mean_absolute_difference_as_percent_of_the_mean_size": 129.2, "mean_absolute_difference_in_changes_between_members_as_percent_of_their_mean_size": 28.6}, "r²SCAN-D4 against ωB97M-V": {"on_each_member's_sign": {"agree": 4, "disagree": 0, "too_close_to_tell": 2}, "on_each_pair's_order": {"agree": 13, "disagree": 0, "too_close_to_tell": 2}, "mean_difference": 1.02, "mean_absolute_difference_as_percent_of_the_mean_size": 54.0, "mean_absolute_difference_in_changes_between_members_as_percent_of_their_mean_size": 21.9}, "LC-ωPBE-D3(BJ) against ωB97M-V": {"on_each_member's_sign": {"agree": 4, "disagree": 1, "too_close_to_tell": 1}, "on_each_pair's_order": {"agree": 14, "disagree": 0, "too_close_to_tell": 1}, "mean_difference": 2.07, "mean_absolute_difference_as_percent_of_the_mean_size": 109.7, "mean_absolute_difference_in_changes_between_members_as_percent_of_their_mean_size": 17.5}, "CCSD(T) against ωB97M-V": {"on_each_member's_sign": {"agree": 4, "disagree": 0, "too_close_to_tell": 1}, "on_each_pair's_order": {"agree": 9, "disagree": 0, "too_close_to_tell": 1}, "mean_difference": 1.34, "mean_absolute_difference_as_percent_of_the_mean_size": 62.6, "mean_absolute_difference_in_changes_between_members_as_percent_of_their_mean_size": 15.9}}}]}